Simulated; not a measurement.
{"formula": "AlNbO4", "space_group": "C2/m", "property": "point defect", "of": {"defect": "interstitial Al"}, "method": {"name": "HSE06 supercell at one k-point, with the atoms held where r²SCAN left them after a search in PBEsol, and corrected for its size", "program": "VASP 6.6.1, with our DFT code for the band gap and the permittivities, and pydefect 0.10.1 for the correction"}, "notes": ["Charges from +3 to −1 were calculated, in a supercell of 96 atoms whose images lie 10.0 Å apart. There, at one mean-value k-point, away from Γ, VASP relaxed nine defect structures with PBEsol, and then, with r²SCAN, the best at each charge that the defect held. A relaxation stops, often at its first step in the second functional, once it is predicted to gain under 4 meV more in the first or 8 meV in the second, and that gain is counted. One that runs out of steps may have up to 50 meV left. The size correction (after Kumagai and Oba) uses a static permittivity of 8.0 to 14.4 by axis.", "Each charge's spin was chosen at a k-point that splits degenerate levels, and in PBEsol unless another came close there, so a higher one may be the true one. Only its likeliest places were calculated, so a lower one may have been missed. Only the nearest neighbours are listed, so longer bonds may be left out.", "In such a compound of Nb, HSE06's gap may be too wide as well as too narrow, and the levels' depths err with it.", "The remaining notes are on the crystal's structure and ground state.", "A crystal with this formula and space group has been made, but this one began from another, predicted structure, and needn't have the same arrangement of atoms.", "In a wide-gap oxide of Ti, V, Nb, Ta, Mo or W, the gap in r²SCAN is typically 0 to 15% below the measured edge of absorption, by our tests."], "caution": "The crystal's structure or ground state is in some doubt; see the notes after the results.", "structure": {"cell": {"a": 11.828, "b": 3.769, "c": 6.611, "beta": 105.91}, "sites": [["Al", "4i", 0.0994, 0, 0.1814], ["Nb", "4i", 0.1905, 0, 0.7521], ["O", "4i", 0.0624, 0, 0.8778], ["O", "4i", 0.1291, 0, 0.4748], ["O", "4i", 0.2659, 0, 0.1721], ["O", "4i", 0.3651, 0, 0.8056]], "relaxed_in": "r²SCAN", "starting_structure": "a calculated one from the Materials Project"}, "values": {"host_band_gap_eV": 4.67, "stable_charges": [3, 1, 0], "transition_levels": [{"charges": "+3/+1", "above_valence_band_eV": 3.5, "below_conduction_band_eV": 1.17}, {"charges": "+1/0", "above_valence_band_eV": 3.8, "below_conduction_band_eV": 0.87}]}, "ground_state": {"method": "r²SCAN", "program": "our DFT code", "energy_above_hull_meV_per_atom": 51, "magnetic_order": "none"}, "notes_on_the_results": {"notes": ["VASP then ran HSE06 on five of the defect's structures and on the perfect cell, with the atoms held. Those are the states that were stable in r²SCAN or might become so, and the hybrid hasn't tested any other charge. The valence-band top is the perfect cell's highest level, moved by r²SCAN's step from its k-point to the true top, and the gap of 4.7 eV is HSE06's by our DFT code.", "As the Fermi level rises through the gap, the defect's charge goes from +3 to +1, then 0. (+3/+1) lies 3.50 eV above the valence-band top and 1.17 eV below the conduction-band bottom. It takes more than one electron at once (negative U), and there the charge +2 lies 0.13 eV higher. (+1/0) lies 3.80 eV above the valence-band top and 0.87 eV below the conduction-band bottom. No negative state was found to be stable in the gap (though the crossing (0/−1) lies only 0.02 eV inside the conduction band).", "Counting from the valence-band top, the study from r²SCAN's energies, in the same gap, has (+3/+1) at 3.49 eV; (+1/0) at 3.72 eV.", "At a charge of +3, it has 5 O at 1.76 to 1.92 Å. At a charge of +1, it has 3 O at 1.82 to 1.99 Å. At a charge of 0, with one unpaired electron and 79% of the atoms' spin on two Nb, it has 3 O at 1.83 to 1.94 Å.", "The remaining notes are on the crystal's structure and ground state.", "The crystal lies 51 meV per atom above another structure of this formula, one from the Materials Project in space group C2/m too but with its atoms arranged differently."], "on_the_method": {"known_error": "This sort of defect wasn't checked systematically, but donors' levels deeper than 0.1 eV were 0.3 eV from measured ones on average, and anion vacancies' 0.5 eV."}}, "run_times": {"this_property": ["Our DFT code, r²SCAN single point (12 atoms, 72 k-points): 9 s on 4 vCPUs (AMD EPYC).", "Our DFT code, HSE06 single point with band energies (12 atoms, 36 k-points, bands at 4 k-points): 29 s on 16 vCPUs (AMD EPYC).", "Our DFT code, r²SCAN single point with band energies (12 atoms, 128 k-points, bands at 4 k-points): 12 s on 4 vCPUs (AMD EPYC).", "Our DFT code, r²SCAN DFPT Γ-point phonons, permittivity and Born charges with their ground state (12 atoms, 72 k-points, further k-points of its own for the field's response): 18 s on 16 vCPUs (AMD EPYC).", "pydefect, finite-size charge corrections, 16 runs: 2 to 4 s each on 4 vCPUs, summing to 45 s.", "Its runs, timed or not, include those on the perfect crystal, and the semilocal search for the defect's structures."]}}